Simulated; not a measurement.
{"formula": "Ni2IBr3", "space_group": "P-3m1", "property": "effective masses", "method": {"name": "r²SCAN+U+rVV10 without spin–orbit coupling or phonons, as the bare bands' conductivity masses, averaged over each edge's carriers at 300 K", "program": "The DFT code and BoltzTraP2 26.3.1"}, "notes": ["A carrier's mass is the harmonic mean over directions.", "The distance to the next band is the least at one k-point, among the states within 0.1 eV of the edge.", "Spin–orbit coupling on its heavy atoms can change the masses markedly.", "Spin–orbit coupling splits a degenerate valence top, and can make the holes' density-of-states mass lighter.", "The moments are held in their order, which a real crystal may have lost at 300 K. Another order, even of nearly the same energy, can halve or double a heavy mass.", "Values are capped at 50 mₑ. A heavier mass is only rough, and the interpolation's noise can make it far too light.", "These masses can depend strongly on the U, and with the same U two codes differed by a quarter in one of our tests. Real carriers in such a crystal may hop as small polarons, which are left out.", "The remaining notes are on the crystal's structure and ground state.", "In our tests on five chlorides and bromides, the gap in r²SCAN with a U was up to 1.5 eV too narrow.", "With spin–orbit coupling a gap in r²SCAN+U+rVV10 is usually too narrow, so it needn't be nearer the real one than the gap without.", "r²SCAN+U+rVV10 can choose the wrong magnetic order, or give one to a crystal that really has none."], "caution": "Some of these results are doubtful; see the notes after them.", "structure": {"cell": {"a": 7.465, "c": 6.326}, "sites": [["Ni", "1a", 0, 0, 0], ["Ni", "3e", 0.5, 0, 0], ["I", "2d", "1/3", "2/3", 0.2598], ["Br", "6i", 0.1667, 0.8333, 0.7786]], "relaxed_in": "r²SCAN+U+rVV10 (U = 2.4 eV on Ni)", "starting_structure": "a calculated one from the Alexandria database"}, "values": {"electron_mass_mₑ": 4.7, "electron_masses_by_direction_mₑ": {"in the ab plane": 3.2, "along c": "over 50"}, "electron_density_of_states_mass_mₑ": 9.3, "effective_density_of_conduction_states_at_300_K_per_cm3": 7.1e+20, "distance_to_the_next_conduction_band_of_its_spin_eV": 0.02, "hole_mass_mₑ": 1.6, "hole_masses_by_direction_mₑ": {"in the ab plane": 1.0, "along c": "over 50"}, "hole_density_of_states_mass_mₑ": 3.6, "effective_density_of_valence_states_at_300_K_per_cm3": 1.7e+20, "distance_to_the_next_valence_band_of_its_spin_eV": 0.0}, "ground_state": {"method": "r²SCAN+U+rVV10", "program": "dft", "energy_above_hull_meV_per_atom": 10, "magnetic_order": "antiferromagnetic"}, "notes_on_the_results": {"notes": ["Electrons: 3.21 mₑ in the ab plane and 72 along c, with a harmonic mean of 4.71. Their density-of-states mass, with all bands and valleys, is 9.26 mₑ. At the edge's own wavevector, the next band of its spin lies 0.19 eV higher. Among the states within 0.1 eV of the edge, that vertical distance falls to about 0.02 eV.", "Holes: 1.04 mₑ in the ab plane and 1000 along c, with a harmonic mean of 1.55. Their density-of-states mass, with all bands and valleys, is 3.58 mₑ. Two bands of one spin meet at the edge, to within 5 meV.", "The magnetic cell is twice as large as the crystal's primitive cell. That folds the bands, so the next band can be the same one, brought from another wavevector.", "The remaining notes are on the crystal's structure and ground state.", "The ground state's band edges weren't searched for again with spin–orbit coupling, so its gap with that may be too wide."], "on_the_method": {"known_error": "We have no test on magnets or on bands as narrow as its electrons', whose masses depend strongly on the functional and the U, and whose real carriers often hop as small polarons."}}, "run_times": {"this_property": ["r²SCAN+U+rVV10 single point with band energies, 8 runs (24 atoms, 75 k-points, spin-polarised): from 14 s (bands at 1 k-point) to 4.1 min (bands at 147 k-points) on 16 vCPUs, summing to 16 min.", "BoltzTraP2, band interpolation and Boltzmann transport (24 atoms, 26 bands, 291 irreducible k-points): 6 s on 4 vCPUs (Intel Xeon).", "Together these used 4.3 vCPU-hours."]}}